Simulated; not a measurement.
{"formula": "Co2P2O7·2H2O", "space_group": "P2_1/c", "property": "relaxed structure and formation energy", "method": {"name": "r²SCAN+U (U = 2.3 eV on Co)", "program": "dft", "known_error": "On oxides and halides with a U in our tests, it missed measured formation enthalpies by 0.03 eV per atom and volumes by 1% on average. Its competing phases and elements may have used any of our builds. Put on one zero, their energies agreed within 0.13 meV per atom in nine of ten, but about one magnetic run in fifty ended in another state."}, "notes": ["The hull is built from a list of measured and predicted phases of these elements, in the same method. Most of those were relaxed by a learned potential and then loosely by DFT, which in a few left the potential's cell as it was.", "The energies of the metals with a U, and of O₂, F₂ and Cl₂, each have a shift that is fitted to measured formation enthalpies.", "The formation energy leaves out zero-point energy, which matters with so much hydrogen.", "A label such as Co1 counts that element's sites, in the structure's order.", "The formation energy is relative to Co's fitted energy, H₂ molecules, black P (measured enthalpies usually start from red P or else from white P, which lies higher) and O₂'s fitted energy.", "Our list of phases has no other structure of this formula, so none was compared.", "Its gap is called direct or indirect in the zone of the magnetic cell, which is twice as large as the crystal's primitive cell and folds its bands.", "In our tests on oxides, the gap in r²SCAN with a U missed measured ones by 0.5 eV on average, and was about as often too wide as too narrow.", "r²SCAN+U can choose the wrong magnetic order, or give one to a crystal that really has none."], "caution": "Some of these results are doubtful; see the notes after them.", "structure": {"cell": {"a": 6.337, "b": 13.982, "c": 9.275, "beta": 127.68}, "sites": [["Co", "4e", 0.1836, 0.1118, 0.4174], ["Co", "4e", 0.2959, 0.747, 0.8488], ["H", "4e", 0.0364, 0.5509, 0.6919], ["H", "4e", 0.1511, 0.0255, 0.759], ["H", "4e", 0.364, 0.6026, 0.533], ["H", "4e", 0.4393, 0.1743, 0.8168], ["P", "4e", 0.1407, 0.1875, 0.0739], ["P", "4e", 0.3872, 0.584, 0.1494], ["O", "4e", 0.0331, 0.5032, 0.281], ["O", "4e", 0.0524, 0.2044, 0.1928], ["O", "4e", 0.0819, 0.6609, 0.6213], ["O", "4e", 0.194, 0.6446, 0.1567], ["O", "4e", 0.3227, 0.23, 0.6002], ["O", "4e", 0.3189, 0.0208, 0.6287], ["O", "4e", 0.3257, 0.0933, 0.1538], ["O", "4e", 0.4299, 0.6243, 0.0155], ["O", "4e", 0.491, 0.6522, 0.5614]], "relaxed_in": "r²SCAN+U (U = 2.3 eV on Co)", "before_relaxation": {"source": "a calculated one from the Materials Project", "space_group": "P2_1/c", "cell": {"a": 6.409, "b": 14.195, "c": 9.313, "beta": 127.5}, "sites": [["Co", "4e", 0.1839, 0.1109, 0.4183], ["Co", "4e", 0.2972, 0.7482, 0.8491], ["H", "4e", 0.0443, 0.5523, 0.6968], ["H", "4e", 0.1509, 0.024, 0.7614], ["H", "4e", 0.364, 0.6088, 0.5446], ["H", "4e", 0.4281, 0.1805, 0.8123], ["P", "4e", 0.1405, 0.1873, 0.0732], ["P", "4e", 0.3887, 0.5847, 0.15], ["O", "4e", 0.0247, 0.5026, 0.2775], ["O", "4e", 0.0515, 0.2027, 0.1926], ["O", "4e", 0.0808, 0.6614, 0.6228], ["O", "4e", 0.1943, 0.6438, 0.1576], ["O", "4e", 0.32, 0.2296, 0.6001], ["O", "4e", 0.323, 0.0196, 0.6294], ["O", "4e", 0.3263, 0.0942, 0.1519], ["O", "4e", 0.4323, 0.6256, 0.0165], ["O", "4e", 0.4914, 0.6555, 0.5646]]}}, "values": {"formation_energy_eV_per_atom": -1.783, "energy_above_hull_meV_per_atom": 0, "band_gap_eV": 3.74, "gap_is_direct": true, "least_direct_gap_eV": 3.74, "density_g_per_cm3": 3.35, "volume_Å3_per_atom": 9.57, "magnetic_order": "antiferromagnetic", "kind_of_order_is_decided_in_this_method": true, "net_moment_μB_per_formula_unit": 0.0, "dimensions_of_bonding": 3, "is_polar": false, "nearest_neighbours_Å": {"H–O": 0.97, "P–O": 1.51, "Co–O": 2.04}, "neighbours": {"Co1 and Co2": "6 O at 2.04 to 2.17 Å [CoO₆ octahedron, angles 82 to 109°]", "H1 and H4": "1 O at 0.98 Å, facing 1 O at 1.76 to 1.84 Å (O–H···O 165 to 173°)", "H2": "1 O at 0.97 Å, facing 1 O at 2.04 Å (O–H···O 149°)", "H3": "1 O at 0.97 Å, facing 1 O at 2.41 Å (O–H···O 140°)", "P1 and P2": "4 O at 1.51 to 1.61 Å", "O1 and O9": "2 H at 0.97 to 0.98 Å (105° apart) and 1 Co at 2.10 to 2.12 Å", "O2, O4, O5 and O8": "1 P at 1.52 to 1.54 Å and 2 Co at 2.10 to 2.17 Å", "O3 and O6": "1 P at 1.51 Å and 1 Co at 2.04 to 2.06 Å (P–O–Co 129 to 131°)", "O7": "2 P at 1.61 Å (126° apart)"}, "shortest_distances_of_other_pairs_Å": {"Co–Co": 3.17}, "lowest_mixture_of_other_formulas": [{"formula": "CoHPO4·H2O", "space_group": "R-3", "share_of_atoms": 0.654, "formation_energy_eV_per_atom": -1.684, "structure_is_from": "the Materials Project"}, {"formula": "Co7(HPO4)4(PO4)2", "space_group": "P-1", "share_of_atoms": 0.268, "formation_energy_eV_per_atom": -1.964, "structure_is_from": "the Materials Project"}, {"formula": "CoH2P2O7", "space_group": "C2/c", "share_of_atoms": 0.078, "formation_energy_eV_per_atom": -1.972, "structure_is_by_analogy": true}], "energy_above_that_mixture_meV_per_atom": -2}, "notes_on_the_results": {"notes": ["DFT reaches this structure both by itself and after a learned potential has taken the relaxation's first steps. No distortion of lower symmetry was looked for, except any that an order of spins or orbitals brings, so the crystal may be unstable against one.", "Through its 6 O, each Co shares edges with 2 Co, and corners with 5 P. Through its 4 O, each P shares corners with 5 Co and 1 P (P–O–P 126°).", "The relaxed crystal is itself among the listed phases, one from the Materials Project, and the Materials Project or the COD lists a sample in its space group.", "Occupations of the d shells' natural orbitals, out of 1 for each spin, with U = 2.3 eV on Co: Co1, majority 1.00 × 4, 0.99 and minority 1.00, 0.99, 0.10, 0.09, 0.03; Co2, majority 1.00 × 3, 0.99 × 2 and minority 1.00 × 2, 0.10, 0.09, 0.03.", "The electrons with a U may settle in several states, and this is the lowest that a search found in this cell."]}, "run_times": {"relaxation_and_ground_state": ["The learned potential PET-OMat, first guess at the structure, which DFT may not use (68 atoms): 19 s on 4 vCPUs (AMD EPYC).", "r²SCAN+U single point, 65 runs: from 14 s (68 atoms, 18 k-points, spin-polarised, light settings) to 4.3 min (136 atoms, 32 k-points, spin-polarised) on 16 vCPUs, summing to 48 min.", "r²SCAN+U search for the lowest filling of the orbitals, 3 runs (4 k-points, spin-polarised, light settings): from 3.4 min (136 atoms) to 8.0 min (68 atoms) on 16 vCPUs (AMD EPYC), summing to 19 min.", "r²SCAN+U relaxation, 2 runs (68 atoms, spin-polarised): 42 s (12 k-points, 6 steps) and 83 s (18 k-points, 8 steps) on 16 vCPUs.", "r²SCAN+U single point with band energies, 3 runs (136 atoms, 32 k-points, spin-polarised): from 2.4 min (bands at 10 k-points) to 6.2 min (bands at 28 k-points) on 16 vCPUs, summing to 12 min.", "Together these used 21 vCPU-hours."]}}